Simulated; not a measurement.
{"formula": "GeO", "space_group": "Pca2_1", "property": "point defect", "of": {"defect": "interstitial Li"}, "method": {"name": "r²SCAN+rVV10 supercell at one k-point, searched from several starting structures in PBEsol, corrected for its size, and set against HSE06's band edges", "program": "VASP 6.6.1, with our DFT code for the band edges and the permittivity, and pydefect 0.10.1 for the correction"}, "notes": ["Charges from +1 to −1 were calculated, in a supercell of 64 atoms whose images lie 10.5 Å apart. There, at one mean-value k-point, away from Γ, VASP relaxed eight defect structures with PBEsol, and then, with r²SCAN+rVV10, the best at each charge that the defect held. A relaxation stops, often at its first step in the second functional, once it is predicted to gain under 4 meV more in the first or 8 meV in the second, and that gain is counted. One that runs out of steps may have up to 50 meV left. The size correction (after Kumagai and Oba) uses a static permittivity of 8.1 to 11.7 by axis.", "The remaining notes are on the crystal's structure and ground state.", "The gap in r²SCAN+rVV10 is typically 20 to 30% too narrow, by our tests."], "caution": "Some of these results are doubtful; see the notes after them.", "structure": {"cell": {"a": 5.054, "b": 5.268, "c": 4.739}, "sites": [["Ge", "4a", 0.0372, 0.22, 0], ["O", "4a", 0.1232, 0.0951, 0.369]], "relaxed_in": "r²SCAN+rVV10", "starting_structure": "a guess, made by putting other elements into another crystal's structure, and relaxing or resizing it with learned potentials"}, "values": {"host_band_gap_eV": 2.71, "stable_charges": [1, 0], "further_charges_may_be_stable": true, "transition_levels": [{"charges": "+1/0", "above_valence_band_eV": null, "below_conduction_band_eV": null}], "formation_energy_with_fermi_level_at_valence_band_top_eV": {"+1": 0.76, "0": null}, "formation_energy_with_fermi_level_in_mid_gap_eV": 2.12, "growth_for_these_energies": {"favours_the_defect": "most", "chemical_potentials_from_elements_at_0_K_eV": {"Li": -2.27}, "in_equilibrium_with": ["the phases into which the crystal would decompose, in its place", "elemental Ge", "solid GeO₂ from the Materials Project", "solid Li₂GeO₃ (structure by analogy)"]}, "unpaired_electrons": {"+1": 0, "0": 1}}, "ground_state": {"method": "r²SCAN+rVV10", "program": "our DFT code", "energy_above_hull_meV_per_atom": 170, "magnetic_order": "none"}, "notes_on_the_results": {"notes": ["Aligned by the mean electrostatic potential, HSE06's valence-band top lies 0.26 eV below r²SCAN+rVV10's, and its conduction-band bottom 0.29 eV above r²SCAN+rVV10's, whose gap is 2.16 eV with the supercell's settings. Unless it is said below, a deep level stays put while those edges move, so its depth changes by that edge's shift.", "It isn't known whether the defect can turn negative.", "At a charge of +1, it has 1 O at 1.90 Å. At a charge of 0 the defect has the localised electron. 46% of its orbital is on one Ge, with 9% on one O and 8% on one Li nearby. The Ge's 3 bonds to O, of 1.89 to 1.95 Å, lengthen by between 0.04 and 0.41 Å. The Ge moves 0.30 Å relative to those neighbours.", "These energies put the crystal 170 meV per atom above its competing phases of other formulas, so it is taken as level with them, which narrows the chemical potentials' range or fixes them. From its element at 0 K, whatever else that would form, it costs 2.28 eV less.", "The following capture's numbers are only for information, and aren't settled, since the energy of one of its two charges isn't. At a charge of 0 the defect can capture a hole from the valence-band top, which frees 2.24 eV. The atoms then move, by 4.4 amu^½ Å in mass-weighted distance, and give 1.10 eV to phonons, so the emission peaks at 1.14 eV. Of that relaxation, 0.19 eV is the correction for the cell's size, mostly for the ions' polarisation beyond it. The motion and its forces are only those within the cell. By the forces that set off that motion, the phonons' mean energy is 40 meV, and so the Huang–Rhys factor is 27. That makes the band 0.49 eV wide at half its height in the cold, and 0.61 eV at 300 K. The two states' parabolas cross 0.29 eV up, which is the classical barrier to capture without light. Any error in HSE06's gap passes into these energies.", "At a charge of 0 the electron is loosely trapped. In our tests such ones came out up to 1.1 eV deeper than in HSE06, so that charge's energy and levels aren't settled.", "These numbers aren't settled, and are only for information. With the Fermi level at the valence-band top, the formation energy came out at 3.00 eV at a charge of 0. A localised carrier's energy is from an orbital of the distorted cell without it, and moves with its band edge from r²SCAN to HSE06. Counted from the valence-band top, the runs put the level (+1/0) at 2.24 eV.", "O₂ is taken as no richer than at 1000 K and 1 bar, and all else is at 0 K. No growth is in equilibrium with so unstable a crystal. Its own atoms' chemical potentials are on average 0.17 eV higher than those that are used, and one element's may be many times that, which would shift the formation energies, but not the levels.", "Only the nearest neighbours are listed, so longer bonds may be left out. HSE06 often makes so wide a gap too narrow, by a few tenths of an eV or, in the widest, by over 2 eV, so levels may lie further from one edge or both than is given, and one just inside the true gap may be missed. The edges' error also passes into the formation energies of charged states, and of those with a shallow or localised carrier."], "on_the_method": {"known_error": "This sort of defect wasn't checked systematically, but donors' levels deeper than 0.1 eV were 0.4 eV from measured ones on average, and anion vacancies' 0.6 eV; formation energies were 0.5 eV off for Schottky and Frenkel pairs, nearly all in halides, and a like calculation of neutral oxygen vacancies was 0.8 eV off."}}, "run_times": {"this_property": ["Our DFT code, r²SCAN single point, 2 runs (8 atoms): 8 s (96 k-points) and 16 s (300 k-points) on 4 vCPUs (AMD EPYC).", "Our DFT code, r²SCAN single point with band energies, 2 runs (8 atoms, 96 k-points): 10 s (bands at 21 k-points) and 19 s (bands at 114 k-points) on 4 vCPUs (AMD EPYC).", "Our DFT code, HSE06 single point with band energies (8 atoms, 5×5×5 k-mesh, bands at 2 k-points): 34 s on 16 vCPUs (AMD EPYC).", "Our DFT code, r²SCAN single point with band energies (8 atoms, 192 k-points, bands at 4 k-points): 9 s on 4 vCPUs (AMD EPYC).", "Our DFT code, r²SCAN DFPT Γ-point phonons, permittivity and Born charges with their ground state (8 atoms, 108 k-points, further k-points of its own for the field's response): 20 s on 16 vCPUs (AMD EPYC).", "pydefect, finite-size charge corrections, 15 runs: 2 to 4 s each on 4 vCPUs (AMD EPYC), summing to 36 s.", "Its runs, timed or not, include those on the perfect crystal, and any on an element, but not those behind its hull of competing phases."]}}